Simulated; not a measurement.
{"subject": "Diffusion of Ag in place of Ti, with one Ti vacancy, along the (011) twin boundary of TiSi2 (C54)", "series": ["Vacancies, alone or with a guest, diffusing along the (011) twin boundary of TiSi2 (C54), in which the moving element changes", "Diffusion of Ag in place of Ti, with one Ti vacancy, along grain boundaries of TiSi2 (C54), in which the boundary changes"], "method": "Plane-wave PAW r²SCAN, at a cutoff of 420 eV, with no spin–orbit coupling, zero-point energy, tunnelling or entropy. The periodic cell has 192 sites and one defect, 11.2 Å from its images. Its size is fixed, as are the atoms at its second boundary, 12.0 Å away. The perfect crystal's cell has 96 sites, and meshes that are about as dense. A learned potential proposed the defect's forms and the hops between them, some of several atoms at once, within about 4.5 Å of the boundary. An optimiser of ours then relaxed on r²SCAN's forces the forms that might be lowest, and the forms and saddles of the lowest routes, aiming at 0.03 eV/Å, on 4 k-points and with a Gaussian smearing of 0.25 eV. Those runs had no spin. It passed by those of the host's hops that the potential, corrected by the case's DFT results, put about 0.3 eV or more under their route's top. For some lesser hop it found only a path that stays under the route's top, and no saddle. Hops in which atoms pass from site to site in a ring round the cell, or that take an antisite about half its width from the rest of the defect, were left out. Each relaxed hop was traced from end to end, in steps that move no atom by more than about 1 Å, so a short one may have no points but its ends and its top. No frequencies were calculated. Each energy is a single point on 22 k-points, with a search for lower electronic states, extrapolated from a smearing of 0.15 eV. There the program solves a few k-points and interpolates to the rest, and the search's trials take a coarser mesh. The other methods are such single points on r²SCAN's deciding structures, on 22 k-points, scaled to their own volume of TiSi2: PBEsol (330 eV, lengths × 0.996) and RPBE (330 eV, lengths × 1.0114). Lengths, charges and moments are r²SCAN's. A route is a chain of hops that carries Ag on without end, at least partly along the named direction, and its migration barrier is its highest point over that defect's lowest form. A guest and its vacancy or extra atom travel together, within about half the cell's width, so routes on which they part are left out. Of the host's atoms only Ti was sent from site to site, so forms and routes with antisites weren't sought, though any that turned up count. They could raise or lower the barrier. Each migration barrier counts from the lowest state in its own cell, so where the boundary binds the mover it can have a higher one than the crystal and still carry more.", "known_errors": "In random cases without a gap, a second search, twice as hard and on another potential, changed the easiest direction's value by 0.03 eV on average (2% of the mean value), and by over 0.1 eV in 4 of 32, and the other direction's by 0.02 eV on average (1% of the mean value), and by over 0.1 eV in 3 of 32. In tests, mostly of metals' grain boundaries, a new search in a cell of about twice the area changed the easiest direction's value by 0.15 eV on average (8% of the mean value), and by over 0.1 eV in 7 of 12, and the other direction's by 0.13 eV on average (6% of the mean value), and by over 0.1 eV in 3 of 11. One ordered boundary or interface at 0 K isn't a real one, which is more disordered and has many routes. ", "lab_check": "Too few measurements could be compared to pass or fail our migration barriers in conducting compounds. The mean error of r²SCAN was 1.56 eV for 3 loosely measured activation energies of guests in films of TiN (205% of their size, with all of ours too high). Such measurements disagree widely, and a film may have open gaps between its grains.", "clean_boundary": {"method": "r²SCAN", "crystal": "C54", "disorientation_deg": 88.03, "energy_J_m2": 0.273, "excess_volume_A": 0.12, "work_of_separation_J_m2": 3.71, "roomiest_hole_radius_A": 2.19, "roomiest_hole_radius_in_the_bulk_A": 1.74, "repeat_in_coincidence_cells": 1, "found_by": "A search of 1,394 trials on interatomic potentials, ranked by the learned PET-MAD, varied the grains' slide, the boundary's number of atoms and its repeat, at the crystal's composition. r²SCAN relaxed the lowest candidates, and this is the lowest of those that ended soundly, or the simplest that ties with it."}, "in_the_perfect_crystal": [{"defect": "Ag in place of Ti, with one Ti vacancy", "searched": {"PET-MAD": {"starts": 30, "forms": 18, "paths": 153}, "r²SCAN": {"forms": 8, "paths": 6, "further_tops_looked_at": 7}}, "forms": [{"form": "A", "Ag": {"neighbours_A": {"Si": [2.6, 2.63, 2.64, 2.66, 2.87, 2.88, 2.89, 2.9, 2.92, 2.96], "Ti": [3.17, 3.2, 3.22]}, "next_atom_beyond_those_A": 4.15, "Voronoi_volume_A3": 16.0, "from_the_nearest_Ti_site_A": 0.04, "Bader_charge_e": -0.3}, "emptiest_Ti_site_before_it_was_emptied": {"neighbours_A": {"Si": [2.55, 2.55, 2.55, 2.55, 2.74, 2.74, 2.74, 2.74, 2.78, 2.78], "Ti": [3.19, 3.19, 3.19, 3.19]}, "next_atom_beyond_those_A": 4.18, "Voronoi_volume_A3": 14.0}, "nearest_atom_to_that_site_now_A": 2.41, "Ag_to_that_A": 3.16, "over_the_lowest_form_eV": {"r²SCAN": 0.0}}, {"form": "B", "Ag": {"neighbours_A": {"Si": [2.62, 2.63, 2.63, 2.79, 2.8, 2.89, 2.91, 2.96, 2.97, 3.01], "Ti": [3.19, 3.19, 3.2, 3.26]}, "next_atom_beyond_those_A": 3.82, "Voronoi_volume_A3": 16.4, "from_the_nearest_Ti_site_A": 0.03, "Bader_charge_e": -0.26}, "emptiest_Ti_site_before_it_was_emptied": {"neighbours_A": {"Si": [2.55, 2.55, 2.55, 2.55, 2.74, 2.74, 2.74, 2.74, 2.78, 2.78], "Ti": [3.19, 3.19, 3.19, 3.19]}, "next_atom_beyond_those_A": 4.18, "Voronoi_volume_A3": 14.0}, "nearest_atom_to_that_site_now_A": 2.34, "Ag_to_that_A": 4.85, "host_atoms_well_off_their_sites": 4, "over_the_lowest_form_eV": {"r²SCAN": 3.9}}], "main_hops": [{"hop": 1, "between_forms": ["B", "A"], "atoms_that_move_A": [["Ti", 2.33], ["Si", 1.54], ["Si", 1.31], ["Si", 0.98]], "Ti_at_the_top": {"neighbours_A": {"Si": [2.44, 2.49, 2.56, 2.64, 2.87, 3.02], "Ti": [3.08]}, "next_atom_beyond_those_A": 3.15, "Voronoi_volume_A3": 18.5, "Bader_charge_e": 1.26}, "top_over_its_two_ends_eV": {"r²SCAN": [0.08, 3.97]}, "top_over_the_lowest_form_eV": {"r²SCAN": 3.97}}, {"hop": 2, "between_forms": ["B", "one that isn't listed"], "atoms_that_move_A": [["Ti", 2.3], ["Si", 1.5], ["Si", 1.32], ["Si", 0.94]], "Ti_at_the_top": {"neighbours_A": {"Si": [2.38, 2.53, 2.57, 2.62, 2.79, 3.03], "Ag": [2.77]}, "next_atom_beyond_those_A": 3.19, "Voronoi_volume_A3": 17.0, "Bader_charge_e": 1.27}, "top_over_the_lowest_form_eV": {"r²SCAN": 3.99}}], "lowest_route_in_any_direction": {"hops_in_a_repeat": 12, "repeat_A": 8.34, "highest_hop": 2, "migration_barrier_eV": {"r²SCAN": 3.99, "PBEsol": 4.57, "RPBE": 3.93}}}], "at_the_boundary": [{"defect": "Ag in place of Ti, with one Ti vacancy", "searched": {"PET-MAD": {"starts": 59, "forms": 55, "paths": 324}, "r²SCAN": {"forms": 14, "paths": 11, "further_tops_looked_at": 12}}, "forms": [{"form": "A", "Ag": {"height_A": 0.0, "neighbours_A": {"Si": [2.77, 2.77, 2.78, 2.78, 2.79, 2.79, 2.82, 2.82, 2.87, 2.88], "Ti": [3.09, 3.24, 3.25]}, "next_atom_beyond_those_A": 4.05, "Voronoi_volume_A3": 17.0, "from_the_nearest_Ti_site_A": 0.23, "Bader_charge_e": -0.14}, "emptiest_Ti_site_before_it_was_emptied": {"height_A": 0.0, "neighbours_A": {"Si": [2.58, 2.58, 2.59, 2.59, 2.75, 2.75, 2.79, 2.79, 2.84, 2.84], "Ti": [3.22, 3.22, 3.24, 3.24]}, "next_atom_beyond_those_A": 4.2, "Voronoi_volume_A3": 15.1}, "nearest_atom_to_that_site_now_A": 2.51, "Ag_to_that_A": 3.44, "over_the_lowest_form_eV": {"r²SCAN": 0.0}}, {"form": "B", "Ag": {"height_A": 0.0, "neighbours_A": {"Si": [2.75, 2.75, 2.76, 2.76, 2.81, 2.81, 2.81, 2.81, 2.82, 2.82], "Ti": [3.24, 3.24, 3.47]}, "next_atom_beyond_those_A": 4.05, "Voronoi_volume_A3": 17.0, "from_the_nearest_Ti_site_A": 0.25, "Bader_charge_e": -0.14}, "emptiest_Ti_site_before_it_was_emptied": {"height_A": 0.0, "neighbours_A": {"Si": [2.58, 2.58, 2.59, 2.59, 2.75, 2.75, 2.79, 2.79, 2.84, 2.84], "Ti": [3.22, 3.22, 3.24, 3.24]}, "next_atom_beyond_those_A": 4.2, "Voronoi_volume_A3": 15.1}, "nearest_atom_to_that_site_now_A": 2.46, "Ag_to_that_A": 3.01, "over_the_lowest_form_eV": {"r²SCAN": 0.07}}, {"form": "C", "Ag": {"height_A": 0.0, "neighbours_A": {"Si": [2.73, 2.73, 2.74, 2.74, 2.83, 2.83, 2.89, 2.89, 2.92, 2.92], "Ti": [3.12, 3.24, 3.24, 3.45]}, "next_atom_beyond_those_A": 4.05, "Voronoi_volume_A3": 16.9, "from_the_nearest_Ti_site_A": 0.22, "Bader_charge_e": -0.16}, "emptiest_Ti_site_before_it_was_emptied": {"height_A": 0.0, "neighbours_A": {"Si": [2.58, 2.58, 2.59, 2.59, 2.75, 2.75, 2.79, 2.79, 2.84, 2.84], "Ti": [3.22, 3.22, 3.24, 3.24]}, "next_atom_beyond_those_A": 4.2, "Voronoi_volume_A3": 15.1}, "nearest_atom_to_that_site_now_A": 2.49, "Ag_to_that_A": 4.8, "over_the_lowest_form_eV": {"r²SCAN": 0.37}}, {"form": "D", "Ag": {"height_A": 0.0, "neighbours_A": {"Si": [2.73, 2.74, 2.74, 2.74, 2.81, 2.81, 2.88, 2.89, 2.93, 2.94], "Ti": [3.05, 3.25, 3.25, 3.47]}, "next_atom_beyond_those_A": 4.01, "Voronoi_volume_A3": 16.9, "from_the_nearest_Ti_site_A": 0.25, "Bader_charge_e": -0.15}, "emptiest_Ti_site_before_it_was_emptied": {"height_A": 0.0, "neighbours_A": {"Si": [2.58, 2.58, 2.59, 2.59, 2.75, 2.75, 2.79, 2.79, 2.84, 2.84], "Ti": [3.22, 3.22, 3.24, 3.24]}, "next_atom_beyond_those_A": 4.2, "Voronoi_volume_A3": 15.1}, "nearest_atom_to_that_site_now_A": 2.41, "Ag_to_that_A": 4.43, "over_the_lowest_form_eV": {"r²SCAN": 0.42}}, {"form": "E", "Ag": {"height_A": 0.0, "neighbours_A": {"Si": [2.73, 2.73, 2.74, 2.74, 2.84, 2.84, 2.85, 2.85, 2.9, 2.9], "Ti": [3.04, 3.27, 3.27, 3.5]}, "next_atom_beyond_those_A": 4.01, "Voronoi_volume_A3": 16.7, "from_the_nearest_Ti_site_A": 0.28, "Bader_charge_e": -0.16}, "emptiest_Ti_site_before_it_was_emptied": {"height_A": 0.0, "neighbours_A": {"Si": [2.58, 2.58, 2.59, 2.59, 2.75, 2.75, 2.79, 2.79, 2.84, 2.84], "Ti": [3.22, 3.22, 3.24, 3.24]}, "next_atom_beyond_those_A": 4.2, "Voronoi_volume_A3": 15.1}, "nearest_atom_to_that_site_now_A": 2.49, "Ag_to_that_A": 4.78, "over_the_lowest_form_eV": {"r²SCAN": 0.49}}, {"form": "F", "Ag": {"height_A": 0.04, "neighbours_A": {"Si": [2.75, 2.75, 2.77, 2.8, 2.8, 2.81, 2.85, 2.86, 2.87, 2.88], "Ti": [3.11, 3.22, 3.3, 3.38]}, "next_atom_beyond_those_A": 4.06, "Voronoi_volume_A3": 16.8, "from_the_nearest_Ti_site_A": 0.19, "Bader_charge_e": -0.16}, "emptiest_Ti_site_before_it_was_emptied": {"height_A": 3.03, "neighbours_A": {"Si": [2.48, 2.54, 2.54, 2.57, 2.66, 2.72, 2.76, 2.76, 2.77, 2.79], "Ti": [3.18, 3.2, 3.2, 3.24]}, "next_atom_beyond_those_A": 4.16, "Voronoi_volume_A3": 13.9}, "nearest_atom_to_that_site_now_A": 2.31, "Ag_to_that_A": 5.04, "over_the_lowest_form_eV": {"r²SCAN": 0.52}}, {"form": "G", "Ag": {"height_A": 0.06, "neighbours_A": {"Si": [2.37, 2.38, 2.49, 2.51, 2.51, 2.57], "Ti": [2.71]}, "next_atom_beyond_those_A": 3.16, "Voronoi_volume_A3": 16.3, "from_the_nearest_Ti_site_A": 2.45, "Bader_charge_e": -0.67}, "emptiest_Ti_site_before_it_was_emptied": {"height_A": 0.0, "neighbours_A": {"Si": [2.58, 2.58, 2.59, 2.59, 2.75, 2.75, 2.79, 2.79, 2.84, 2.84], "Ti": [3.22, 3.22, 3.24, 3.24]}, "next_atom_beyond_those_A": 4.2, "Voronoi_volume_A3": 15.1}, "nearest_atom_to_that_site_now_A": 2.49, "Ag_to_that_A": 2.49, "over_the_lowest_form_eV": {"r²SCAN": 2.43}}], "main_hops": [{"hop": 1, "between_forms": ["D", "E"], "atoms_that_move_A": [["Ag", 4.61]], "Ag_at_the_top": {"height_A": 0.5, "neighbours_A": {"Si": [2.39, 2.41, 2.48, 2.49]}, "next_atom_beyond_those_A": 2.78, "Voronoi_volume_A3": 18.1, "Bader_charge_e": -0.4}, "top_over_its_two_ends_eV": {"r²SCAN": [2.24, 2.17]}, "top_over_the_lowest_form_eV": {"r²SCAN": 2.66}}, {"hop": 2, "between_forms": ["C", "G"], "atoms_that_move_A": [["Ag", 2.53]], "Ag_at_the_top": {"height_A": 0.0, "neighbours_A": {"Si": [2.34, 2.34, 2.4, 2.4]}, "next_atom_beyond_those_A": 2.93, "Voronoi_volume_A3": 17.0, "Bader_charge_e": -0.57}, "top_over_its_two_ends_eV": {"r²SCAN": [2.41, 0.34]}, "top_over_the_lowest_form_eV": {"r²SCAN": 2.77}}, {"hop": 3, "between_forms": ["C", "E"], "atoms_that_move_A": [["Ti", 3.28]], "Ti_at_the_top": {"height_A": 0.0, "neighbours_A": {"Si": [2.44, 2.45, 2.64, 2.64, 2.67, 2.67]}, "next_atom_beyond_those_A": 3.19, "Voronoi_volume_A3": 19.1, "Bader_charge_e": 1.24}, "top_over_its_two_ends_eV": {"r²SCAN": [2.7, 2.57]}, "top_over_the_lowest_form_eV": {"r²SCAN": 3.07}}, {"hop": 4, "between_forms": ["D", "C"], "atoms_that_move_A": [["Ti", 3.32]], "Ti_at_the_top": {"height_A": 0.0, "neighbours_A": {"Si": [2.46, 2.46, 2.64, 2.64, 2.65, 2.65]}, "next_atom_beyond_those_A": 3.07, "Voronoi_volume_A3": 18.6, "Bader_charge_e": 1.25}, "top_over_its_two_ends_eV": {"r²SCAN": [2.68, 2.73]}, "top_over_the_lowest_form_eV": {"r²SCAN": 3.1}}, {"hop": 5, "between_forms": ["F", "one that isn't listed"], "atoms_that_move_A": [["Ti", 4.58]], "Ti_at_the_top": {"height_A": 2.48, "neighbours_A": {"Si": [2.39, 2.51, 2.52, 2.58]}, "next_atom_beyond_those_A": 2.92, "Voronoi_volume_A3": 18.0, "Bader_charge_e": 1.25}, "top_over_the_lowest_form_eV": {"r²SCAN": 4.26}}, {"hop": 6, "between_forms": ["D", "F"], "atoms_that_move_A": [["Ti", 4.7]], "Ti_at_the_top": {"height_A": 1.82, "neighbours_A": {"Si": [2.41, 2.53, 2.61, 2.65, 2.65, 2.81, 3.05], "Ti": [2.9, 2.9]}, "next_atom_beyond_those_A": 3.37, "Voronoi_volume_A3": 16.7, "Bader_charge_e": 1.19}, "top_over_its_two_ends_eV": {"r²SCAN": [3.96, 3.86]}, "top_over_the_lowest_form_eV": {"r²SCAN": 4.38}}], "lowest_route_along_[100]": {"hops_in_a_repeat": 9, "repeat_A": {"[100]": 4.78, "[01-1]": 0.0}, "highest_hop": 6, "migration_barrier_eV": {"r²SCAN": 4.38, "PBEsol": 4.41, "RPBE": 4.04}}, "lowest_route_along_[01-1]": {"hops_in_a_repeat": 6, "repeat_A": {"[100]": 0.0, "[01-1]": 5.92}, "highest_hop": 4, "migration_barrier_eV": {"r²SCAN": 3.1, "PBEsol": 3.12, "RPBE": 2.9}}}], "result": {"in the perfect crystal": {"migration_barrier_eV": {"r²SCAN": 3.99, "PBEsol": 4.57, "RPBE": 3.93}}, "along [100]": {"migration_barrier_eV": {"r²SCAN": 4.38, "PBEsol": 4.41, "RPBE": 4.04}}, "along [01-1]": {"migration_barrier_eV": {"r²SCAN": 3.1, "PBEsol": 3.12, "RPBE": 2.9}}, "segregation_energy_eV_negative_if_bound": {"r²SCAN": -1.0, "PBEsol": -0.84, "RPBE": -0.9}, "easiest_top_over_the_lowest_state_in_the_perfect_crystal_eV": {"r²SCAN": 2.1, "PBEsol": 2.28, "RPBE": 2.0}, "easiest_direction_less_the_perfect_crystal_eV": {"r²SCAN": -0.89, "RPBE": -1.03}, "with_the_segregation_energy_counted": {"about": "That difference plus the segregation energy is the change in the activation energy of the flux that this defect carries, while it's dilute and in equilibrium with the perfect crystal. A strongly bound one soon fills its sites, and then gains less. Another defect may carry more.", "easiest_direction_less_the_perfect_crystal_eV": {"r²SCAN": -1.89, "RPBE": -1.93}}, "log10_rates": {"about": "The common logarithm of (kT/h) exp(−E/kT), per second, with that migration barrier as E. The prefactor is assumed, and entropies and correlation are left out, so it may be off by a few powers of ten. It's for a defect that is already there.", "at_100_C": {"easiest direction": {"r²SCAN": -29.0, "PBEsol": -29.2, "RPBE": -26.3, "spread": 2.9}, "perfect crystal": {"r²SCAN": -41.0, "PBEsol": -48.8, "RPBE": -40.2, "spread": 8.6}}, "at_400_C": {"easiest direction": {"r²SCAN": -10.1, "PBEsol": -10.2, "RPBE": -8.6, "spread": 1.6}, "perfect crystal": {"r²SCAN": -16.7, "PBEsol": -21.1, "RPBE": -16.3, "spread": 4.8}}}}, "structures": {"of": "Ag in place of Ti, with one Ti vacancy, at the boundary, relaxed in r²SCAN", "cell_A": [[9.5577, 5.9227, 0.0], [-9.5577, 5.9227, 0.0], [0.0, 0.0, 23.9105]], "boundary_at_z_A": 11.96, "symbols": "Si Si Si Si Si Si Si Si Si Si Si Si Si Si Si Si Si Si Si Si Si Si Si Si Si Si Si Si Si Si Si Si Ti Ti Ti Ti Ti Ti Ti Ti Si Si Si Si Si Si Si Si Si Si Si Si Si Si Si Si Si Si Si Si Si Si Si Si Si Si Si Si Si Si Si Si Si Si Si Si Si Si Si Si Si Si Si Si Si Si Si Si Si Si Si Si Si Si Si Si Si Si Si Si Si Si Si Si Si Si Si Si Si Si Si Si Si Si Si Si Si Si Si Si Si Si Si Si Si Si Si Si Si Si Si Si Si Si Si Si Ti Ti Ti Ti Ti Ti Ti Ti Ti Ti Ti Ti Ti Ti Ti Ti Ti Ti Ti Ti Ti Ti Ti Ti Ti Ti Ti Ti Ti Ti Ti Ti Ti Ti Ti Ti Ti Ti Ti Ti Ti Ti Ti Ti Ti Ti Ti Ti Ti Ti Ti Ti Ti Ti Ag", "lowest_form_A": [[-1.78, 11.53, 1.15], [-3.0, 8.57, 1.15], [-0.6, 9.53, 1.99], [-4.18, 6.57, 1.99], [-0.6, 9.53, 21.92], [-4.18, 6.57, 21.92], [-3.0, 8.57, 22.76], [-1.78, 11.53, 22.76], [3.0, 5.61, 1.15], [1.78, 2.65, 1.15], [4.18, 3.61, 1.99], [0.6, 0.65, 1.99], [4.18, 3.61, 21.92], [0.6, 0.65, 21.92], [1.78, 2.65, 22.76], [3.0, 5.61, 22.76], [3.0, 11.53, 1.15], [1.78, 8.57, 1.15], [4.18, 9.53, 1.99], [0.6, 6.57, 1.99], [4.18, 9.53, 21.92], [0.6, 6.57, 21.92], [1.78, 8.57, 22.76], [3.0, 11.53, 22.76], [7.78, 11.53, 1.15], [6.56, 8.57, 1.15], [8.95, 9.53, 1.99], [5.38, 6.57, 1.99], [8.95, 9.53, 21.92], [5.38, 6.57, 21.92], [6.56, 8.57, 22.76], [7.78, 11.53, 22.76], [-4.14, 10.6, 0.0], [-0.64, 7.63, 0.0], [0.64, 4.67, 0.0], [4.14, 1.71, 0.0], [0.64, 10.6, 0.0], [4.14, 7.63, 0.0], [5.42, 10.6, 0.0], [8.92, 7.63, 0.0], [-4.19, 8.43, 3.98], [-0.59, 11.39, 3.97], [-1.79, 9.44, 5.02], [-2.99, 6.48, 5.02], [-1.8, 11.3, 6.92], [-2.99, 8.31, 6.93], [-4.19, 6.37, 7.98], [-0.61, 9.36, 7.95], [-4.16, 8.24, 9.98], [-0.52, 11.19, 9.94], [-1.69, 9.25, 10.8], [-3.09, 6.18, 10.76], [-3.09, 6.18, 13.15], [-1.69, 9.25, 13.12], [-4.16, 8.24, 13.93], [-0.52, 11.2, 13.97], [-0.61, 9.36, 15.96], [-4.19, 6.37, 15.93], [-2.99, 8.32, 16.98], [-1.8, 11.3, 16.99], [-2.99, 6.48, 18.89], [-1.79, 9.44, 18.89], [-0.59, 11.39, 19.94], [-4.19, 8.43, 19.93], [0.59, 2.51, 3.97], [4.19, 5.46, 3.98], [2.99, 3.51, 5.02], [1.79, 0.56, 5.01], [2.99, 5.35, 6.92], [1.79, 2.4, 6.92], [0.59, 0.46, 7.95], [4.19, 3.4, 7.98], [0.61, 2.28, 9.94], [4.18, 5.25, 9.96], [2.98, 3.24, 10.8], [1.68, 0.26, 10.8], [1.67, 0.26, 13.11], [2.98, 3.24, 13.11], [0.61, 2.29, 13.97], [4.18, 5.25, 13.96], [4.19, 3.4, 15.93], [0.58, 0.46, 15.96], [1.79, 2.4, 16.99], [2.99, 5.35, 16.99], [1.79, 0.56, 18.9], [2.99, 3.52, 18.89], [4.19, 5.46, 19.93], [0.59, 2.51, 19.94], [0.59, 8.43, 3.98], [4.19, 11.39, 3.98], [2.99, 9.44, 5.01], [1.79, 6.48, 5.02], [2.99, 11.29, 6.91], [1.78, 8.32, 6.92], [0.58, 6.37, 7.99], [4.18, 9.33, 7.98], [0.58, 8.2, 9.79], [4.15, 11.19, 9.96], [3.0, 9.2, 10.79], [1.85, 6.14, 10.8], [1.85, 6.14, 13.11], [3.0, 9.2, 13.12], [0.58, 8.2, 14.12], [4.15, 11.19, 13.95], [4.18, 9.33, 15.93], [0.58, 6.38, 15.92], [1.78, 8.32, 16.99], [2.99, 11.29, 17.0], [1.79, 6.48, 18.89], [2.99, 9.44, 18.9], [4.19, 11.39, 19.93], [0.59, 8.43, 19.93], [5.36, 8.43, 3.98], [8.96, 11.39, 3.97], [7.76, 9.44, 5.01], [6.56, 6.48, 5.01], [7.77, 11.28, 6.92], [6.56, 8.32, 6.92], [5.36, 6.38, 7.98], [8.96, 9.32, 7.95], [5.36, 8.22, 9.96], [8.95, 11.07, 9.85], [7.75, 9.16, 10.81], [6.58, 6.22, 10.8], [6.58, 6.22, 13.11], [7.75, 9.16, 13.1], [5.36, 8.22, 13.95], [8.95, 11.07, 14.06], [8.96, 9.32, 15.96], [5.36, 6.38, 15.93], [6.56, 8.32, 16.99], [7.77, 11.28, 16.99], [6.56, 6.48, 18.9], [7.76, 9.44, 18.9], [8.97, 11.39, 19.94], [5.36, 8.43, 19.93], [-1.78, 7.5, 3.02], [-3.0, 10.46, 3.03], [-0.6, 7.39, 5.97], [-4.18, 10.36, 5.98], [-2.99, 10.27, 8.93], [-1.77, 7.29, 8.93], [-4.13, 10.11, 11.96], [-2.99, 10.27, 14.98], [-1.77, 7.29, 14.98], [-4.18, 10.36, 17.92], [-0.6, 7.39, 17.94], [-1.78, 7.5, 20.88], [-3.0, 10.46, 20.88], [3.0, 1.58, 3.02], [1.78, 4.53, 3.03], [4.19, 1.48, 5.98], [0.6, 4.44, 5.96], [1.78, 4.32, 8.91], [2.98, 1.38, 8.93], [4.14, 1.22, 11.96], [0.62, 4.13, 11.96], [1.78, 4.32, 15.0], [2.98, 1.38, 14.98], [0.6, 4.44, 17.95], [4.19, 1.48, 17.93], [3.0, 1.58, 20.88], [1.78, 4.53, 20.88], [3.0, 7.5, 3.03], [1.78, 10.46, 3.03], [4.17, 7.4, 5.97], [0.6, 10.37, 5.97], [1.78, 10.26, 8.88], [2.97, 7.3, 8.95], [4.12, 7.17, 11.96], [1.78, 10.26, 15.03], [2.97, 7.3, 14.96], [0.6, 10.37, 17.94], [4.17, 7.4, 17.94], [3.0, 7.5, 20.88], [1.78, 10.46, 20.89], [7.78, 7.5, 3.03], [6.56, 10.46, 3.02], [8.96, 7.4, 5.96], [5.37, 10.36, 5.98], [6.56, 10.24, 8.91], [7.77, 7.3, 8.91], [8.94, 7.19, 11.96], [5.4, 10.12, 11.96], [6.56, 10.24, 15.0], [7.77, 7.3, 14.99], [5.37, 10.36, 17.93], [8.96, 7.4, 17.95], [7.78, 7.5, 20.88], [6.56, 10.46, 20.89], [-0.65, 6.95, 11.95]], "top_of_the_easiest_route_A": [[-1.78, 11.53, 1.15], [-3.0, 8.57, 1.15], [-0.6, 9.53, 1.99], [-4.18, 6.57, 1.99], [-0.6, 9.53, 21.92], [-4.18, 6.57, 21.92], [-3.0, 8.57, 22.76], [-1.78, 11.53, 22.76], [3.0, 5.61, 1.15], [1.78, 2.65, 1.15], [4.18, 3.61, 1.99], [0.6, 0.65, 1.99], [4.18, 3.61, 21.92], [0.6, 0.65, 21.92], [1.78, 2.65, 22.76], [3.0, 5.61, 22.76], [3.0, 11.53, 1.15], [1.78, 8.57, 1.15], [4.18, 9.53, 1.99], [0.6, 6.57, 1.99], [4.18, 9.53, 21.92], [0.6, 6.57, 21.92], [1.78, 8.57, 22.76], [3.0, 11.53, 22.76], [7.78, 11.53, 1.15], [6.56, 8.57, 1.15], [8.95, 9.53, 1.99], [5.38, 6.57, 1.99], [8.95, 9.53, 21.92], [5.38, 6.57, 21.92], [6.56, 8.57, 22.76], [7.78, 11.53, 22.76], [-4.14, 10.6, 0.0], [-0.64, 7.63, 0.0], [0.64, 4.67, 0.0], [4.14, 1.71, 0.0], [0.64, 10.6, 0.0], [4.14, 7.63, 0.0], [5.42, 10.6, 0.0], [8.92, 7.63, 0.0], [-4.19, 8.43, 3.97], [-0.58, 11.39, 3.97], [-1.77, 9.44, 5.0], [-2.99, 6.48, 5.01], [-1.78, 11.28, 6.91], [-2.96, 8.35, 6.92], [-4.12, 6.44, 7.92], [-0.58, 9.36, 7.98], [-4.23, 8.26, 9.95], [-0.57, 11.21, 9.92], [-1.7, 9.28, 10.81], [-3.28, 6.17, 10.74], [-3.29, 6.17, 13.17], [-1.7, 9.28, 13.1], [-4.23, 8.26, 13.96], [-0.57, 11.21, 13.99], [-0.59, 9.35, 15.94], [-4.13, 6.43, 15.99], [-2.96, 8.36, 16.99], [-1.79, 11.28, 17.0], [-2.99, 6.49, 18.9], [-1.77, 9.44, 18.91], [-0.58, 11.39, 19.94], [-4.19, 8.43, 19.94], [0.59, 2.51, 3.97], [4.19, 5.46, 3.96], [2.99, 3.52, 5.0], [1.78, 0.56, 5.0], [2.99, 5.34, 6.91], [1.78, 2.4, 6.89], [0.6, 0.45, 7.95], [4.21, 3.42, 7.95], [0.59, 2.32, 9.94], [4.19, 5.22, 9.93], [3.1, 3.19, 10.8], [1.77, 0.35, 10.78], [1.77, 0.35, 13.13], [3.1, 3.19, 13.12], [0.58, 2.32, 13.97], [4.19, 5.22, 13.98], [4.2, 3.42, 15.97], [0.6, 0.45, 15.96], [1.78, 2.4, 17.02], [2.98, 5.34, 17.0], [1.78, 0.56, 18.91], [2.99, 3.52, 18.91], [4.19, 5.46, 19.95], [0.59, 2.51, 19.94], [0.59, 8.42, 3.97], [4.19, 11.38, 3.97], [2.99, 9.43, 5.01], [1.78, 6.47, 5.01], [2.99, 11.27, 6.88], [1.78, 8.31, 6.92], [0.58, 6.36, 8.0], [4.17, 9.25, 7.92], [0.56, 8.19, 9.88], [4.2, 11.09, 9.51], [2.84, 8.95, 10.81], [1.9, 6.08, 10.8], [1.9, 6.08, 13.11], [2.84, 8.95, 13.1], [0.56, 8.19, 14.04], [4.2, 11.09, 14.4], [4.17, 9.25, 15.99], [0.58, 6.36, 15.92], [1.77, 8.31, 16.99], [2.99, 11.27, 17.03], [1.78, 6.47, 18.9], [2.99, 9.43, 18.9], [4.19, 11.39, 19.94], [0.58, 8.43, 19.94], [5.37, 8.43, 3.97], [8.97, 11.39, 3.97], [7.77, 9.44, 5.0], [6.57, 6.47, 5.0], [7.76, 11.28, 6.91], [6.57, 8.31, 6.9], [5.37, 6.37, 7.97], [8.96, 9.32, 7.95], [5.35, 8.17, 9.91], [8.95, 11.08, 9.88], [7.8, 9.15, 10.79], [6.58, 6.21, 10.8], [6.58, 6.21, 13.11], [7.8, 9.16, 13.12], [5.35, 8.17, 14.0], [8.95, 11.08, 14.04], [8.96, 9.32, 15.96], [5.37, 6.38, 15.95], [6.57, 8.31, 17.01], [7.76, 11.28, 17.0], [6.57, 6.47, 18.91], [7.77, 9.44, 18.91], [8.97, 11.39, 19.94], [5.37, 8.43, 19.94], [-1.78, 7.5, 3.02], [-3.0, 10.46, 3.02], [-0.6, 7.4, 5.99], [-4.18, 10.37, 5.96], [-2.97, 10.27, 8.92], [-1.8, 7.29, 8.96], [-4.12, 10.12, 11.96], [-2.97, 10.27, 14.99], [-1.8, 7.29, 14.95], [-4.18, 10.37, 17.95], [-0.6, 7.4, 17.93], [-1.78, 7.5, 20.88], [-3.0, 10.46, 20.89], [3.0, 1.58, 3.02], [1.78, 4.54, 3.02], [4.18, 1.49, 5.96], [0.59, 4.44, 5.96], [1.8, 4.31, 8.91], [3.0, 1.38, 8.86], [4.27, -1.0, 11.96], [0.64, 4.12, 11.96], [1.8, 4.31, 15.0], [3.0, 1.38, 15.05], [0.59, 4.44, 17.94], [4.18, 1.49, 17.95], [3.0, 1.58, 20.89], [1.78, 4.54, 20.89], [3.0, 7.5, 3.03], [1.78, 10.45, 3.02], [4.18, 7.38, 5.95], [0.61, 10.36, 5.96], [1.81, 10.27, 8.94], [2.96, 7.25, 8.91], [4.15, 7.09, 11.96], [0.69, 10.17, 11.96], [1.8, 10.26, 14.97], [2.96, 7.25, 15.0], [0.61, 10.36, 17.95], [4.17, 7.38, 17.96], [3.0, 7.5, 20.88], [1.78, 10.45, 20.89], [7.78, 7.5, 3.02], [6.55, 10.46, 3.02], [8.96, 7.4, 5.96], [5.38, 10.35, 5.96], [6.55, 10.22, 8.89], [7.77, 7.29, 8.91], [8.95, 7.16, 11.96], [6.54, 10.22, 15.02], [7.77, 7.29, 15.0], [5.38, 10.35, 17.94], [8.96, 7.4, 17.95], [7.78, 7.5, 20.89], [6.55, 10.46, 20.89], [-0.8, 6.84, 11.95]]}, "run_times": ["search for forms and paths on the learned potential PET-MAD (191 atoms): 4,037 s on 16 vCPUs (Intel Xeon).", "r²SCAN relaxations of forms, paths and saddles in the DFT code, 11 runs (191 atoms): 23 to 201 s each on one H100.", "force constants on the learned potential PET-MAD, from which DFT's optimiser starts, 9 runs (191 atoms): 74 to 311 s each on 8 vCPUs (AMD EPYC, Intel Xeon).", "search for forms and paths on the learned potential PET-MAD, 21 runs (95 to 191 atoms): 2 to 1,929 s each on 8 vCPUs (AMD EPYC, Intel Xeon).", "r²SCAN single point, with a search for lower electronic states, in the DFT code, 14 runs (191 to 192 atoms): 33 to 46 s each on one H100.", "PBEsol stresses of the perfect crystal, for its lattice, in the DFT code (6 atoms): 76 s on 16 vCPUs (AMD EPYC).", "PBEsol single point, with a search for lower electronic states, in the DFT code, 4 runs (191 atoms): 21 to 27 s each on one H100.", "RPBE stresses of the perfect crystal, for its lattice, in the DFT code (6 atoms): 59 s on 16 vCPUs (AMD EPYC).", "RPBE single point, with a search for lower electronic states, in the DFT code, 4 runs (191 atoms): 21 to 29 s each on one H100.", "PBEsol single point, with a search for lower electronic states, in the DFT code (192 atoms): 19 s on one H200.", "RPBE single point, with a search for lower electronic states, in the DFT code (192 atoms): 24 s on one H200.", "r²SCAN relaxations of forms, paths and saddles in the DFT code, 19 runs (95 atoms): 105 to 4,533 s each on 8 vCPUs (AMD EPYC 9755).", "r²SCAN single point, with a search for lower electronic states, in the DFT code, 5 runs (95 to 96 atoms): 249 to 677 s each on 8 vCPUs (AMD EPYC, AMD EPYC 9755).", "PBEsol single point, with a search for lower electronic states, in the DFT code, 4 runs (95 to 96 atoms): 115 to 217 s each on 8 vCPUs (AMD EPYC, AMD EPYC 9755).", "RPBE single point, with a search for lower electronic states, in the DFT code, 4 runs (95 to 96 atoms): 99 to 191 s each on 8 vCPUs (AMD EPYC, AMD EPYC 9755)."]}